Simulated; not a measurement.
{"material": "amorphous Y₂O₃ on monolayer WS₂", "family": "amorphous insulators on monolayer channels", "design": {"channel": "WS2", "host": "Y", "guest": null, "share": 0.5, "nitrogen": 0}, "what": "one periodic stack of partly crystallised Y₂O₃ and monolayer WS₂, with two interfaces", "formula": "W12Y44H8O70S24", "method": "A stack is periodic, with one perfect trigonal prismatic sheet of 12 formula units between the two faces of a film of the insulator. The film was melted and quenched alone by the learned potential PET-MAD, with every mass set to 25 u, and four hydrogens on each face, which extra anions balance (two H₂O in an oxide). Restraints kept it within 21 Å, the anions apart, and each hydrogen on an anion near its face. That potential, with D3's dispersion, laid the sheet on the film and set the stack's height. Then r²SCAN+rVV10 relaxed its atoms for up to about eight steps at Γ, and r²SCAN at one other k-point lined up the sheet and the film's middle by the potentials at their atoms. The insulator's edges are medians over 6 cells of the glass alone, which PET-MAD quenched and r²SCAN relaxed. They are from PBE0 with 1/ε∞ of exact exchange, in one snapshot of PET-MAD's zero-point and 300 K vibrations. The sheet is cut from the 2H crystal, as r²SCAN+rVV10 relaxes that. Its edges are the free sheet's in HSE06, each moved as spin–orbit coupling moves r²SCAN's. The code is our DFT code, but for the crystal, the spin–orbit shifts and the glass's ε∞, which are VASP's.", "check_against_measurements": {"summary": "This method failed its check, against 20 barriers for holes by photoemission on MoS₂ and WS₂ of one or more layers. A change of insulator was 1.31 eV off (root mean square), where 0.5 was allowed and predicting no change gives 1.28. The values were 1.0 eV off, and the worst, one each of TiO₂ and ZnO, 2.5 eV. Three changes of channel on silica were 0.95 eV off, against 0.57. Six conduction edges by internal photoemission were from 0.4 eV too low to 1.4 eV too high. These figures are from before hydrogen was tethered to the anions in the melt. The channel's gap, which the barrier for electrons subtracts, is unchecked, as are the density, the permittivity and the bonds.", "properties": {}}, "caveats": ["The barriers rest on the dipoles of the film's faces, which the potential and the assumed amount of hydrogen set, and the standard errors leave that out. The potential feels no long-range field, and nothing keeps a film unpolarised. So a stack's barriers are for the film's middle, between faces whose own can differ by 2 eV. An insulator that is grown on a sheet may meet it quite differently, and its screening of the sheet's gap isn't included.", "A stack has a gap if r²SCAN gives it over 0.3 eV at its one k-point. The others are averaged in, and the mean is unsound if they are the majority.", "By our own rule, a cell is partly crystallised if its cations' strongest Bragg peak is over half a perfect crystal's. Glassy ones have 0.15 to 0.4 of it, and some lie between.", "The hybrid's gaps of these glasses can miss those of real films by about 2 eV either way. Silica's is 9.9 eV against a measured 8.9 (Afanas'ev and Stesmans, 2000).", "The quick quench leaves defects in some films, such as molecules of water, or silicon with under four anions."], "caution": "Some of these results are doubtful; see the notes after them.", "against_photoemission": "In this design's mean, the barrier for holes is 1.70 eV below one group's measured value.", "this_stack": {"electron_barrier_ev": 3.42, "hole_barrier_ev": null, "r2scan_gap_at_one_k_point_ev": 0.883}, "mean_of_all_stacks": {"electron_barrier_ev": 3.091, "hole_barrier_ev": null, "percent_with_a_gap": 100.0}, "partly_crystallised": true, "strongest_bragg_peak_of_the_cations": 0.552, "closest_pair_across_without_hydrogen": {"atoms": "S–O", "angstrom": 3.0}, "hydrogens_on_no_anion": 0, "quench_ps": 14.1, "structure_from_learned_potential": {"lattice_angstrom": [[10.97, 0.0, 0.0], [-5.485, 9.5, 0.0], [0.0, 0.0, 24.586]], "sites_fractional": [["W", 0.161, 0.6781, 0.0617], ["S", 0.8247, 0.3463, 0.9985], ["S", 0.8291, 0.3455, 0.1251], ["W", 0.3284, 0.0119, 0.0623], ["S", 0.9941, 0.6786, 0.9986], ["S", 0.9949, 0.6785, 0.1257], ["W", 0.1627, 0.1786, 0.0611], ["S", 0.8276, 0.8421, 0.9979], ["S", 0.8277, 0.8464, 0.1254], ["W", 0.3279, 0.512, 0.0619], ["S", 0.9945, 0.1774, 0.9974], ["S", 0.9903, 0.1786, 0.1208], ["W", 0.4948, 0.8449, 0.0622], ["S", 0.1625, 0.5134, 0.9972], ["S", 0.1591, 0.5094, 0.1241], ["W", 0.4942, 0.3446, 0.0628], ["S", 0.1612, 0.0104, 0.9982], ["S", 0.161, 0.0128, 0.1253], ["W", 0.6609, 0.6784, 0.0625], ["S", 0.3298, 0.3466, 0.9992], ["S", 0.3259, 0.3446, 0.1259], ["W", 0.8252, 0.0082, 0.0603], ["S", 0.495, 0.6788, 0.9985], ["S", 0.4938, 0.6788, 0.126], ["W", 0.6606, 0.1785, 0.0621], ["S", 0.3284, 0.8454, 0.9984], ["S", 0.3276, 0.8439, 0.1257], ["W", 0.8273, 0.5122, 0.0625], ["S", 0.4934, 0.1781, 0.9983], ["S", 0.4947, 0.1781, 0.1263], ["W", 0.9942, 0.8448, 0.0622], ["S", 0.6605, 0.5116, 0.9991], ["S", 0.6607, 0.512, 0.1263], ["W", 0.9934, 0.3473, 0.0598], ["S", 0.66, 0.0115, 0.9983], ["S", 0.6633, 0.0127, 0.1252], ["O", 0.7663, 0.582, 0.2632], ["Y", 0.2323, 0.7599, 0.6594], ["Y", 0.6177, 0.6386, 0.449], ["Y", 0.8386, 0.3821, 0.6645], ["O", 0.7362, 0.2422, 0.2522], ["O", 0.9855, 0.5894, 0.5229], ["O", 0.3367, 0.304, 0.5692], ["Y", 0.7674, 0.8149, 0.8026], ["O", 0.0729, 0.1797, 0.2324], ["O", 0.9405, 0.8553, 0.5892], ["O", 0.4091, 0.5734, 0.2606], ["Y", 0.1915, 0.4197, 0.6453], ["O", 0.8844, 0.7104, 0.7674], ["Y", 0.5454, 0.4911, 0.2949], ["O", 0.7, 0.811, 0.5069], ["O", 0.0843, 0.5263, 0.6902], ["O", 0.8307, 0.9571, 0.3093], ["Y", 0.8853, 0.3474, 0.5277], ["Y", 0.9691, 0.2457, 0.3971], ["O", 0.712, 0.3556, 0.5819], ["O", 0.9807, 0.3391, 0.6017], ["O", 0.8431, 0.9495, 0.7282], ["O", 0.4698, 0.8693, 0.5383], ["Y", 0.9953, 0.1349, 0.8712], ["O", 0.5701, 0.0523, 0.7646], ["Y", 0.1975, 0.3929, 0.281], ["O", 0.2775, 0.6112, 0.8081], ["O", 0.6015, 0.5487, 0.5633], ["Y", 0.2997, 0.6051, 0.4126], ["O", 0.1012, 0.1504, 0.4324], ["O", 0.2775, 0.8474, 0.7424], ["O", 0.6053, 0.2953, 0.8361], ["Y", 0.115, 0.8768, 0.7817], ["O", 0.5684, 0.0064, 0.8741], ["O", 0.5585, 0.7916, 0.7692], ["O", 0.1009, 0.9376, 0.6917], ["O", 0.5983, 0.5786, 0.8039], ["Y", 0.422, 0.5617, 0.7602], ["O", 0.6961, 0.8567, 0.6303], ["Y", 0.523, 0.7063, 0.5752], ["O", 0.9674, 0.2906, 0.3085], ["Y", 0.6197, 0.9732, 0.471], ["O", 0.4553, 0.9264, 0.6572], ["O", 0.6275, 0.0781, 0.3701], ["Y", 0.8323, 0.1095, 0.2542], ["O", 0.8862, 0.7714, 0.4287], ["O", 0.9943, 0.6631, 0.3448], ["O", 0.2221, 0.3989, 0.3686], ["O", 0.5939, 0.3349, 0.7097], ["Y", 0.8574, 0.4286, 0.3053], ["O", 0.0625, 0.3831, 0.4709], ["O", 0.2815, 0.6284, 0.5987], ["O", 0.7789, 0.9485, 0.8752], ["Y", 0.6046, 0.2556, 0.4098], ["Y", 0.7092, 0.474, 0.7766], ["O", 0.8022, 0.5789, 0.6514], ["O", 0.1158, 0.9803, 0.3364], ["O", 0.0534, 0.1135, 0.5417], ["Y", 0.5287, 0.3327, 0.5215], ["O", 0.5668, 0.159, 0.4927], ["O", 0.275, 0.9347, 0.8489], ["Y", 0.6416, 0.9454, 0.7016], ["O", 0.2366, 0.2416, 0.8808], ["Y", 0.7343, 0.1986, 0.8197], ["Y", 0.0819, 0.1348, 0.7399], ["O", 0.4228, 0.1583, 0.6255], ["Y", 0.3769, 0.1587, 0.8485], ["O", 0.4172, 0.3156, 0.4451], ["Y", 0.885, 0.0866, 0.603], ["O", 0.9644, 0.2112, 0.7945], ["Y", 0.1853, 0.0461, 0.2554], ["O", 0.7363, 0.1472, 0.6543], ["O", 0.2069, 0.3748, 0.7353], ["O", 0.1301, 0.5599, 0.2502], ["O", 0.2904, 0.1303, 0.7679], ["O", 0.5828, 0.9407, 0.2644], ["O", 0.3841, 0.5547, 0.4868], ["O", 0.0131, 0.9861, 0.8194], ["O", 0.192, 0.7261, 0.4369], ["Y", 0.2196, 0.3166, 0.497], ["Y", 0.8295, 0.631, 0.5632], ["Y", 0.2311, 0.7297, 0.5294], ["O", 0.2066, 0.8618, 0.5857], ["Y", 0.434, 0.0963, 0.7115], ["Y", 0.6251, 0.8772, 0.3471], ["Y", 0.5606, 0.077, 0.5874], ["O", 0.3884, 0.0829, 0.3725], ["O", 0.6446, 0.6611, 0.3543], ["Y", 0.8877, 0.7932, 0.3286], ["O", 0.3489, 0.7484, 0.3364], ["Y", 0.9261, 0.9602, 0.4764], ["O", 0.9835, 0.8532, 0.2384], ["Y", 0.8732, 0.8023, 0.6744], ["Y", 0.1735, 0.0521, 0.6033], ["O", 0.441, 0.5355, 0.6682], ["Y", 0.5341, 0.1112, 0.2945], ["Y", 0.369, 0.7549, 0.251], ["O", 0.3274, 0.2745, 0.2896], ["O", 0.766, 0.1121, 0.5378], ["O", 0.9154, 0.2937, 0.8837], ["O", 0.8134, 0.0308, 0.4253], ["Y", 0.2715, 0.1979, 0.3776], ["Y", 0.4037, 0.8464, 0.8122], ["O", 0.7103, 0.4865, 0.4679], ["O", 0.0862, 0.1737, 0.6524], ["O", 0.3131, 0.9418, 0.2655], ["Y", 0.2274, 0.8552, 0.3577], ["O", 0.8499, 0.3774, 0.3967], ["Y", 0.0754, 0.4454, 0.7756], ["O", 0.5198, 0.7746, 0.4218], ["O", 0.8497, 0.3844, 0.7621], ["O", 0.6213, 0.3473, 0.3277], ["Y", 0.9386, 0.599, 0.4323], ["Y", 0.5295, 0.4086, 0.6387], ["H", 0.0948, 0.542, 0.2135], ["H", 0.7965, 0.6311, 0.2291], ["H", 0.9952, 0.7859, 0.2173], ["H", 0.0874, 0.194, 0.1937], ["H", 0.9023, 0.3302, 0.9174], ["H", 0.6947, 0.9538, 0.8841], ["H", 0.545, 0.0079, 0.9116], ["H", 0.2803, 0.3228, 0.9043]]}, "structure_after_r2scan": {"lattice_angstrom": [[10.97, 0.0, 0.0], [-5.485, 9.5, 0.0], [0.0, 0.0, 24.586]], "sites_fractional": [["W", 0.2443, 0.7722, 0.0603], ["S", 0.9087, 0.4386, 0.9975], ["S", 0.9111, 0.4392, 0.125], ["W", 0.4111, 0.1045, 0.0618], ["S", 0.0769, 0.772, 0.9967], ["S", 0.0782, 0.7708, 0.1247], ["W", 0.2453, 0.272, 0.0601], ["S", 0.9121, 0.9383, 0.997], ["S", 0.909, 0.9366, 0.1246], ["W", 0.411, 0.6044, 0.0601], ["S", 0.0773, 0.2717, 0.9966], ["S", 0.0789, 0.2758, 0.1221], ["W", 0.5772, 0.9375, 0.0617], ["S", 0.2448, 0.6064, 0.996], ["S", 0.2457, 0.6063, 0.1239], ["W", 0.5769, 0.4376, 0.0606], ["S", 0.2446, 0.1034, 0.9975], ["S", 0.2437, 0.1053, 0.1253], ["W", 0.7433, 0.7711, 0.0603], ["S", 0.4112, 0.4376, 0.9961], ["S", 0.4106, 0.4382, 0.1244], ["W", 0.9098, 0.1041, 0.0606], ["S", 0.5771, 0.7724, 0.9966], ["S", 0.5764, 0.7693, 0.1248], ["W", 0.7438, 0.2707, 0.0619], ["S", 0.4118, 0.9393, 0.9976], ["S", 0.41, 0.9367, 0.1255], ["W", 0.9104, 0.6057, 0.0609], ["S", 0.5774, 0.27, 0.9974], ["S", 0.5776, 0.2722, 0.1255], ["W", 0.0773, 0.9375, 0.0614], ["S", 0.7435, 0.6046, 0.9966], ["S", 0.7431, 0.6049, 0.1246], ["W", 0.0775, 0.4408, 0.0598], ["S", 0.742, 0.1032, 0.9977], ["S", 0.7449, 0.1041, 0.1259], ["O", 0.7286, 0.5446, 0.2655], ["Y", 0.2157, 0.7298, 0.6602], ["Y", 0.5897, 0.6111, 0.4514], ["Y", 0.8241, 0.3573, 0.6626], ["O", 0.6996, 0.2121, 0.2516], ["O", 0.9609, 0.5613, 0.5226], ["O", 0.3043, 0.3026, 0.5787], ["Y", 0.7504, 0.7939, 0.8048], ["O", 0.0237, 0.1315, 0.2304], ["O", 0.9187, 0.8216, 0.5924], ["O", 0.3736, 0.5361, 0.2583], ["Y", 0.1803, 0.3873, 0.6398], ["O", 0.869, 0.6931, 0.7689], ["Y", 0.5105, 0.4586, 0.2971], ["O", 0.6754, 0.7882, 0.508], ["O", 0.0642, 0.5007, 0.687], ["O", 0.7943, 0.9138, 0.3061], ["Y", 0.8651, 0.321, 0.5268], ["Y", 0.9382, 0.215, 0.3977], ["O", 0.7026, 0.3404, 0.5816], ["O", 0.9661, 0.3115, 0.5989], ["O", 0.8249, 0.9281, 0.7312], ["O", 0.4467, 0.8415, 0.5397], ["Y", 0.9794, 0.1183, 0.8702], ["O", 0.5494, 0.0343, 0.7635], ["Y", 0.1624, 0.3548, 0.2807], ["O", 0.2592, 0.5916, 0.8058], ["O", 0.5827, 0.5247, 0.5644], ["Y", 0.27, 0.5693, 0.4132], ["O", 0.0677, 0.1217, 0.4318], ["O", 0.2593, 0.825, 0.7425], ["O", 0.5902, 0.2806, 0.8353], ["Y", 0.1001, 0.8586, 0.7819], ["O", 0.5614, 0.981, 0.8743], ["O", 0.5443, 0.7757, 0.7714], ["O", 0.081, 0.9145, 0.693], ["O", 0.5811, 0.5573, 0.8013], ["Y", 0.4066, 0.5461, 0.7582], ["O", 0.6816, 0.8384, 0.6318], ["Y", 0.5061, 0.6848, 0.5795], ["O", 0.9339, 0.2581, 0.3094], ["Y", 0.5941, 0.9428, 0.4721], ["O", 0.4389, 0.903, 0.6575], ["O", 0.601, 0.0512, 0.3672], ["Y", 0.7935, 0.0766, 0.2576], ["O", 0.8544, 0.7383, 0.4288], ["O", 0.9601, 0.626, 0.3456], ["O", 0.1984, 0.3669, 0.3667], ["O", 0.5653, 0.3049, 0.7099], ["Y", 0.8179, 0.3943, 0.308], ["O", 0.044, 0.3604, 0.4691], ["O", 0.2632, 0.6016, 0.5977], ["O", 0.7669, 0.9238, 0.8796], ["Y", 0.5706, 0.2218, 0.4124], ["Y", 0.6951, 0.4569, 0.7719], ["O", 0.7736, 0.5509, 0.6572], ["O", 0.0799, 0.9429, 0.3389], ["O", 0.0321, 0.0768, 0.5412], ["Y", 0.5014, 0.3037, 0.5251], ["O", 0.5422, 0.1302, 0.4954], ["O", 0.2697, 0.929, 0.8491], ["Y", 0.6276, 0.9282, 0.7026], ["O", 0.2245, 0.2375, 0.8793], ["Y", 0.7148, 0.1815, 0.8181], ["Y", 0.0634, 0.1131, 0.7394], ["O", 0.4051, 0.1397, 0.6189], ["Y", 0.361, 0.1516, 0.8432], ["O", 0.3732, 0.2593, 0.4518], ["Y", 0.865, 0.0612, 0.6017], ["O", 0.9495, 0.1953, 0.7955], ["Y", 0.1425, 0.0054, 0.2582], ["O", 0.7185, 0.1253, 0.6531], ["O", 0.1936, 0.3533, 0.7322], ["O", 0.0994, 0.5237, 0.2472], ["O", 0.2707, 0.1092, 0.7644], ["O", 0.5479, 0.9078, 0.2637], ["O", 0.3628, 0.5143, 0.4822], ["O", 0.0013, 0.9707, 0.8206], ["O", 0.163, 0.6931, 0.437], ["Y", 0.1932, 0.2853, 0.4982], ["Y", 0.8075, 0.598, 0.5671], ["Y", 0.2079, 0.7005, 0.5299], ["O", 0.1848, 0.8298, 0.5885], ["Y", 0.4121, 0.0712, 0.708], ["Y", 0.5932, 0.8461, 0.3482], ["Y", 0.5406, 0.05, 0.5864], ["O", 0.3556, 0.0461, 0.3729], ["O", 0.6085, 0.6271, 0.3563], ["Y", 0.8507, 0.7552, 0.3328], ["O", 0.3175, 0.7131, 0.3368], ["Y", 0.897, 0.9302, 0.475], ["O", 0.9561, 0.7931, 0.238], ["Y", 0.8518, 0.7786, 0.6769], ["Y", 0.1453, 0.0167, 0.6045], ["O", 0.4331, 0.5298, 0.6682], ["Y", 0.4969, 0.0791, 0.2954], ["Y", 0.3356, 0.7204, 0.2525], ["O", 0.2863, 0.2323, 0.2883], ["O", 0.7476, 0.0869, 0.5358], ["O", 0.8819, 0.2592, 0.8878], ["O", 0.7818, 0.9949, 0.4216], ["Y", 0.2388, 0.1623, 0.379], ["Y", 0.3897, 0.8301, 0.8113], ["O", 0.6729, 0.4486, 0.467], ["O", 0.0592, 0.1409, 0.6523], ["O", 0.2747, 0.9046, 0.2652], ["Y", 0.1943, 0.8185, 0.3594], ["O", 0.8169, 0.3442, 0.3989], ["Y", 0.0613, 0.4265, 0.7706], ["O", 0.4887, 0.7467, 0.4233], ["O", 0.8326, 0.3633, 0.7603], ["O", 0.5818, 0.3121, 0.3297], ["Y", 0.9067, 0.5652, 0.4336], ["Y", 0.5087, 0.3904, 0.6408], ["H", 0.0488, 0.5009, 0.2131], ["H", 0.7843, 0.6178, 0.2392], ["H", 0.0022, 0.7378, 0.2365], ["H", 0.0502, 0.1609, 0.1933], ["H", 0.8656, 0.297, 0.9203], ["H", 0.6841, 0.9338, 0.8869], ["H", 0.5146, 0.9956, 0.9046], ["H", 0.2708, 0.3362, 0.8879]]}, "definitions": "The barrier for holes is the channel's valence edge less the insulator's, and that for electrons is the insulator's conduction edge less the channel's. By our own rule, the glass's valence edge passes over one filled level for every 20 anions, which in oxides usually puts it 0.2 to 0.7 eV under the highest, and with nitrogen can put it further. Its conduction edge passes over up to as many empty levels that are spread over fewer than ten atoms.", "notes_on_the_results": {"caveats": ["Half or more of this design's stacks partly crystallised, so its mean barriers aren't those of a wholly amorphous insulator."], "why_null": "The main method's barriers for holes are left null, as their mean misses the measurements on this pair by over 1 eV. So are any other method's that miss by as much, and any estimate that is made from them. Those for electrons share the same line-up and weren't compared, so they're doubtful too."}, "run_times": ["r²SCAN and HSE06 on the channel in our DFT code, 2 runs (3 to 12 atoms): 22 to 28 s each on 16 vCPUs (AMD EPYC, Intel Xeon).", "melt, quench and vibrations of the glass with PET-MAD, 6 runs (100 atoms): 794 to 1,457 s each on 4 vCPUs (AMD EPYC, Intel Xeon).", "r²SCAN relaxation of the glass in our DFT code, 6 runs (100 atoms): 71 to 793 s each on 16 vCPUs (AMD EPYC, Intel Xeon).", "levels of the glass in our DFT code, once with HSE06 and twice with dielectric-dependent PBE0, 6 runs (100 atoms): 268 to 374 s each on 16 vCPUs (AMD EPYC, Intel Xeon).", "melt and quench of the film with PET-MAD, 16 runs (122 atoms): 1,244 to 1,571 s each on 4 vCPUs (AMD EPYC).", "relaxation of the sheet on the film with PET-MAD and D3, 16 runs (158 atoms): 348 to 735 s each on 4 vCPUs (AMD EPYC).", "r²SCAN+rVV10 relaxation of the stack in our DFT code, 16 runs (158 atoms): 58 to 243 s each on 16 vCPUs (AMD EPYC, Intel Xeon)."]}